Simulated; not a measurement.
{"formula": "Gd4Te3Se4", "space_group": "C2/m", "property": "Bader charges", "method": {"name": "r²SCAN+rVV10, with Bader's analysis of the density", "program": "our DFT code", "known_error": "In our tests on over 100 crystals, our DFT code's and VASP's mean charges of an element differed by 0.01 e in the median, and by about 0.3 e at most, in perchlorates, where our DFT code's match a calculation with all the electrons."}, "notes": ["Sites are numbered by element in the order of the structure's list, and are given only where an element's atoms differ by 0.05 e or more.", "A Bader charge is not an oxidation state: in a salt it's usually smaller, and in an alloy it also counts how the atoms share the space.", "Our own script averages the atoms' charges, and gives any maximum of the density on a bond between two like atoms of a non-metal or metalloid to those atoms.", "The values leave out spin–orbit coupling.", "The remaining notes are on the crystal's structure and ground state.", "The gap in r²SCAN+rVV10 is typically 20 to 30% too narrow, by our tests.", "r²SCAN+rVV10 can choose the wrong magnetic order, or give one to a crystal that really has none."], "structure": {"cell": {"a": 7.038, "b": 14.023, "c": 7.018, "beta": 105.41}, "sites": [["Gd", "8j", 0.2407, 0.3426, 0.7443], ["Te", "2a", 0, 0, 0], ["Te", "4i", 0.3769, 0, 0.6249], ["Se", "4g", 0, 0.2897, 0], ["Se", "4h", 0, 0.2046, 0.5]], "relaxed_in": "r²SCAN+rVV10", "starting_structure": "a calculated one, made by putting other elements into a structure from the Materials Project or the Crystallography Open Database and relaxing it with the learned potential PET-OMat"}, "values": {"mean_charges_e": {"Gd": 1.82, "Te": -0.8, "Se": -1.22}, "charges_of_unlike_sites_e": {"Te1": -1.2, "Te2": -0.59}, "mean_basin_volumes_Å3": {"Gd": 17.8, "Te": 43.2, "Se": 33.3}}, "ground_state": {"method": "r²SCAN+rVV10", "program": "our DFT code", "energy_above_hull_meV_per_atom": 19, "magnetic_order": "antiferromagnetic"}, "run_times": {"this_property": ["Our DFT code, r²SCAN+rVV10 single point with Bader charges (11 atoms, 135 k-points, spin-polarised): 95 s on 16 vCPUs (Intel Xeon)."]}}